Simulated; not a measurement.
{"formula": "Ca4SiN4", "space_group": "P2_1/c", "property": "doping limits", "method": {"name": "r²SCAN supercells of the charged native defects, at one k-point, corrected for their size, and set against HSE06's band edges", "program": "VASP 6.6.1, with our DFT code for the band edges and the permittivity, and pydefect 0.10.1 for the correction", "known_error": "Where two crystals' limits differed by 0.75 eV or more, the one with the lower value had reached the higher measured carrier density in 26 of 26 p-type pairs, mostly against three oxides, and 36 of 47 n-type ones, and in wide gaps the limits can be too hopeful by 0.7 eV or more."}, "notes": ["A limit is the Fermi level at which the first of these native defects costs nothing, and says nothing of whether a dopant dissolves or is shallow.", "The remaining notes are on the crystal's structure and ground state.", "The gap in r²SCAN is typically 20 to 30% too narrow, by our tests."], "caution": "The crystal's structure or ground state is in some doubt; see the notes after the results.", "structure": {"cell": {"a": 9.138, "b": 5.958, "c": 10.952, "beta": 116.29}, "sites": [["Ca", "4e", 0.0459, 0.0805, 0.3787], ["Ca", "4e", 0.149, 0.0776, 0.154], ["Ca", "4e", 0.3548, 0.6514, 0.2317], ["Ca", "4e", 0.4194, 0.244, 0.4563], ["Si", "4e", 0.233, 0.6464, 0.4516], ["N", "4e", 0.0941, 0.7458, 0.5114], ["N", "4e", 0.1626, 0.0684, 0.8256], ["N", "4e", 0.3001, 0.621, 0.8885], ["N", "4e", 0.3984, 0.5306, 0.6047]], "relaxed_in": "r²SCAN", "starting_structure": "a measured one from the Crystallography Open Database"}, "values": {"host_band_gap_eV": 2.46, "p_type_limit_above_valence_band_eV": 0.5, "n_type_limit_below_conduction_band_eV": -0.72, "growth_for_these_limits": "the best for each doping"}, "ground_state": {"method": "r²SCAN", "program": "our DFT code", "energy_above_hull_meV_per_atom": 0, "magnetic_order": "none"}, "notes_on_the_results": {"notes": ["The limits are from vacancies of Ca, Si and N; the vacancy of a whole SiN₄ ion; interstitial Ca, Si and N; the antisites N on Ca, N on Si, Ca on N, Si on N and Si on Ca. Of the sites of Ca and N, only three each were calculated. Net charges are in brackets, with any spin. With its electrons paired, each is taken at its usual charges, or, if it has none, at growing charges of both signs, up to one that is too great for it, and beyond 4 only as far as its ions' full charges lead. Unpaired electrons are tried where one of those states has a level for them. A listed state needn't be the defect's stable one anywhere in the gap, and at a high charge may include carriers that the host traps beside it. No molecular ion was calculated as an interstitial. The supercell has 72 atoms, and its images lie 10.9 Å apart. There, at one mean-value k-point, away from Γ, VASP relaxed 194 defect structures with PBEsol, and then, with r²SCAN, each defect's best at each charge that it held. A relaxation stops, often at its first step in the second functional, once it is predicted to gain under 4 meV more in the first or 8 meV in the second, and that gain is counted. One that runs out of steps may have up to 50 meV left. The size correction (after Kumagai and Oba) uses a static permittivity of 13.2 to 17.7 by axis.", "Aligned by the mean electrostatic potential, HSE06's valence-band top lies 0.52 eV below r²SCAN's, and its conduction-band bottom 0.11 eV above r²SCAN's, whose gap is 1.84 eV with the supercell's settings. The chemical potentials are bounded by the crystal's competing phases, calculated in our DFT code with r²SCAN at 0 K, and by N₂ at 1000 K and 1 bar, with free energies from CODATA and the NIST-JANAF tables. Any lower form of its own formula is ignored.", "p-type limit: 0.50 eV, counted from the valence-band top into the gap. With the Fermi level there, the N vacancy (2+, spin 1/2) costs nothing. This is in the growth that favours p-type doping most, with chemical potentials, counted from the elements at 0 K, of −0.95 eV for Ca, −3.39 eV for Si and −1.03 eV for N, in equilibrium with N₂ gas at 1000 K and 1 bar and solid Ca₇SiN₆ from the Materials Project.", "In that growth, with the Fermi level at the valence-band top, the formation energies, in the order in which the donors would pin it, are −1.00 eV for the N vacancy (2+, spin 1/2), −1.36 eV for the N vacancy (3+), −0.74 eV for the SiN₄ vacancy (5+, spin 1/2), −0.62 eV for the SiN₄ vacancy (6+), −0.10 eV for Ca on N (4+, spin 1/2), −0.07 eV for Ca on N (5+), 0.65 eV for the SiN₄ vacancy (7+, spin 1/2), 0.29 eV for interstitial N (3+), 0.23 eV for interstitial N (2+, spin 1/2), 0.18 eV for the N vacancy (+), 0.39 eV for interstitial Ca (2+), 0.44 eV for Si on Ca (2+), 0.67 eV for Ca on N (3+), 0.90 eV for interstitial Si (4+), 2.01 eV for Si on N (5+), 1.27 eV for interstitial Si (3+, spin 1/2), 3.10 eV for Si on N (6+, spin 1/2), 0.59 eV for interstitial N (+, spin 1), 3.05 eV for Si on N (4+, spin 1/2), 3.91 eV for N on Ca (4+, spin 1/2), 3.28 eV for N on Ca (3+), 3.39 eV for Si on N (3+), 2.33 eV for Ca on N (2+, spin 1/2), 2.46 eV for N on Si (2+, spin 1/2), 3.47 eV for N on Ca (2+, spin 1/2), 4.12 eV for Si on N (2+, spin 1/2), 3.04 eV for N on Si (+), 4.05 eV for N on Ca (+), 4.82 eV for Si on N (+) and 5.34 eV for Ca on N (+). Where a defect costs more at a greater charge, by these energies it never takes that charge with the Fermi level in the gap. For Si on N (7+) there is only a rough estimate from PBEsol, by which it would pin the Fermi level later. Around the N vacancy (2+, spin 1/2), its nearest Si (at first 1.82 Å away) moves about 0.35 Å outwards.", "n-type limit: −0.72 eV, counted from the conduction-band bottom into the gap, and so inside the band. Only with the Fermi level there would interstitial N (3−) cost nothing. This is in the growth that favours n-type doping most, with chemical potentials, counted from the elements at 0 K, of −0.25 eV for Ca, −1.58 eV for Si and −2.18 eV for N, in equilibrium with solid Ca₅Si₂N₆ from the Materials Project and solid Ca₂N from the Materials Project.", "In that growth, with the Fermi level at the conduction-band bottom, the formation energies, in the order in which the acceptors would pin it, are 2.17 eV for interstitial N (3−), 1.59 eV for the Ca vacancy (2−), 5.08 eV for N on Ca (5−), 2.16 eV for interstitial N (2−, spin 1/2), 1.13 eV for the N vacancy (−, spin 1), 5.18 eV for N on Ca (4−, spin 1/2), 5.35 eV for the Si vacancy (4−), 4.75 eV for N on Ca (3−), 5.47 eV for the Si vacancy (3−, spin 1/2), 1.84 eV for interstitial N (−), 8.34 eV for N on Si (4−, spin 3/2), 4.60 eV for N on Ca (2−, spin 1/2), 2.60 eV for Si on N (−), 7.88 eV for N on Si (3−, spin 1), 3.53 eV for the Ca vacancy (−, spin 1/2), 7.52 eV for N on Si (2−, spin 1/2), 5.33 eV for N on Ca (−, spin 1), 5.71 eV for Ca on N (−) and 7.55 eV for N on Si (−). Where a defect costs more at a greater charge, by these energies it never takes that charge with the Fermi level in the gap. Interstitial N (3−) has 4 Ca at 2.17 to 2.32 Å.", "HSE06 often falls short in a gap this wide. DD-RSH-CAM, a hybrid whose exact exchange follows the crystal's screening in r²SCAN, puts the band edges 2.9 eV apart, by our DFT code and without spin–orbit coupling. With its edges in place of HSE06's, the same defects would give a p-type limit of 0.82 eV and an n-type limit of −0.58 eV. In our tests on four oxides and nitrides, published n-type limits lay within about 0.2 eV of DD-RSH-CAM's, and three p-type ones between the two hybrids'.", "The SiN₄ vacancy (8+) and N on Si (3+) are left out, since each doesn't hold that charge here, and takes electrons from the valence band or from distant atoms. The N vacancy (3−), the N vacancy (2−), N on Si (5−), N on Si (7−), N on Si (6−), Ca on N (3−), Ca on N (2−), Si on N (3−) and Si on N (2−) are left out, since each doesn't hold that charge here, and gives electrons to the conduction band or to distant atoms. Whether a defect holds a charge was tested only in PBEsol or r²SCAN, so a state that is left out might be held with the Fermi level between r²SCAN's band edge and HSE06's. Both limits lie beyond r²SCAN's own band edges, so such a state could pin the Fermi level sooner. A hole or an electron in a wide orbital that is made of a band's own states is taken to move with that band's edge from r²SCAN to HSE06. The formation energies above include that change, which is 0.52 eV for the SiN₄ vacancy (7+, spin 1/2), 0.52 eV for N on Ca (4+, spin 1/2), 0.21 eV for Ca on N (+), 0.52 eV for the Ca vacancy (−, spin 1/2), 0.11 eV for N on Si (3−, spin 1) and 0.43 eV for Ca on N (−). Far inside a band, a charge state that wasn't calculated can form first. So may one that the defect doesn't hold at the band's edge. Such a limit can therefore be too hopeful, by up to about 1 eV.", "The remaining notes are on the crystal's structure and ground state.", "Learned potentials relaxed some other structures of this formula and put them higher, and DFT didn't calculate them, so one may still be lower."]}, "run_times": {"this_property": ["Our DFT code, r²SCAN single point (36 atoms, 24 k-points): 13 s on 4 vCPUs (Intel Xeon 6975P-C).", "Our DFT code, HSE06 single point (36 atoms, 24 k-points): 2.1 min on 32 vCPUs (AMD EPYC).", "Our DFT code, r²SCAN single point with band energies (36 atoms, 50 k-points, bands at 4 k-points): 9 s on 16 vCPUs (AMD EPYC).", "Our DFT code, r²SCAN DFPT Γ-point phonons, permittivity and Born charges with their ground state (36 atoms, 36 k-points, further k-points of its own for the field's response): 1.9 min on 16 vCPUs (AMD EPYC).", "pydefect, finite-size charge corrections, 249 runs: 2 to 4 s each on 4 vCPUs, summing to 8.7 min.", "Our DFT code, r²SCAN DFPT permittivity and Born charges with their ground state (36 atoms, 36 k-points, further k-points of its own for the field's response): 74 s on 16 vCPUs (AMD EPYC).", "Our DFT code, RPA@r²SCAN dielectric matrix at one q-point with its ground state (36 atoms, 2 k-points, 2,230 empty bands, 100 eV screening cutoff): 84 s on 16 vCPUs (AMD EPYC).", "Our DFT code, DD-RSH-CAM single point (36 atoms, 24 k-points): 4.0 min on 32 vCPUs (Intel Xeon).", "Its runs, timed or not, include those on the perfect crystal, and any on an element, but not those behind its hull of competing phases."]}}